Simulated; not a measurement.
{"material": "amorphous SiO₂/largely crystalline HfO₂ with an oxide layer of 50% Ge and 50% Ho", "family": "dipole layers between amorphous silica and largely crystalline hafnia", "design": {"dopant": "Ho", "codopant": "Ge", "share": 50}, "added_cations_1e14_per_cm2": {"Ge": 3.63, "Ho": 3.63}, "method": "Learned potentials made this structure. NEP89 quenched the two films, and PET-MAD relaxed them, and then, with every mass set to 25 u, melted the middle of the stack at 5000 K, held it at 3200 K for 4.5 ps, cooled it to 1400 K in 9 ps and then to 100 K, and relaxed it. r²SCAN in our DFT code at 500 eV (PAW, Γ point, dipole correction) then relaxed it for up to 12 steps, towards 0.12 eV/Å. Atoms tagged 0 stayed where the potentials put them, and those tagged 2 moved as one body. The undoped stacks' and crystalline oxides' values were calculated beforehand in our DFT code, with the same PAW files. A threshold shift is the vacuum step of a blank, which is the same stack with a layer of HfO₂, less this stack's. The learned potential is poor for open 4f shells, so it melted Y in place of Ho, and only the DFT relaxation tells the two apart. There Ho is trivalent, with its 4f electrons held in the core, so their levels are left out of the gap.", "check_against_measurements": "This method missed its check: for six elements, differences between mean shifts were 0.32 V off, where 0.25 was allowed and predicting no change gives 0.44. That supports a large change's direction, and not its size. The other quantities are unchecked. No measured shift was compared for Ge. No measured shift was compared for Ho.", "limits": "There is no silicon channel, gate metal or fixed charge, and the layer was put at the interface by hand. The potentials have no explicit long-range electrostatics. PET-MAD's energies favour large dipoles more than r²SCAN's do, so it probably exaggerates differences between layers. The slab's free faces can set its gap. The melt's height is fixed by an assumed volume for each oxide, which the added thickness mostly repeats.", "note": "This is one small glass. Its step scatters from glass to glass by 0.6 to 1.2 V, depending on the layer, so only the mean of many is a prediction. A state's shares are as our DFT code divides it among the atoms, and another division would give other shares.", "caution": "Some of these results are doubtful; see the notes after them.", "zero_of_the_shifts": "The blank only adds HfO₂ to HfO₂, which should shift nothing, yet its vacuum step lies 0.26 ± 0.05 V from that of the stack with no layer, for an unknown cause. So the zero of these shifts is unsure by about that much, and those from the blank were mostly more negative than the measured ones. This layer's mean shift is negative from the blank and positive from the stack with no layer, so the calculation doesn't show which way it moves a threshold.", "threshold_shift_of_all_cells_V": {"mean": -0.225, "standard_error": 0.069, "cells": 126, "mean_from_the_stack_with_no_layer": 0.033}, "r2SCAN": {"vacuum_step_hafnia_less_silica_eV": -0.932, "slab_gap_eV": 3.902, "highest_filled_state_shares": {"Si": 0.0, "O": 0.94, "Hf": 0.01, "Ho": 0.05, "Ge": 0.0}, "lowest_empty_state_shares": {"Si": 0.01, "O": 0.51, "Hf": 0.28, "Ho": 0.03, "Ge": 0.18}, "threshold_shift_V": -0.335, "largest_force_left_eV_per_angstrom": 0.076, "dopants": {"Ge": {"effective_coordination_number": 4.01, "oxygen_bond_angstrom": 1.777, "share_of_its_oxygens_on_Si": 0.06, "share_of_its_oxygens_on_Hf": 0.88}, "Ho": {"effective_coordination_number": 5.0, "oxygen_bond_angstrom": 2.219, "share_of_its_oxygens_on_Si": 0.05, "share_of_its_oxygens_on_Hf": 0.9}}, "Si_O_Si_bridges": 44, "oxygens_on_one_Si": 8, "O_O_bonds": 0}, "structure_from_the_learned_potentials": {"cell_angstrom": [10.5, 10.5, 29.0], "elements": "Si O Si O O O O O O Si O O Si O O O Si O O O Si O O O Si O O O O O Si O Si Si Si Si Si Si O O O O O Si Si O O O Si O O Si O Si Si O O Si O Si O O O O Si O O O O O Si O O O O Hf O O O O Hf O O Hf O Hf Hf O O O O O Hf O Hf O Hf O Hf Hf Hf O Hf O Hf O Hf O Hf O O Hf O O Hf O Hf O O O O O O Hf Hf Hf Hf O O O O Hf O O O O O O O O O Hf O O O Ho O O Ge O Ge Ge Ho O O O Ge O O O O Ho O O Ho O", "tags": "1101011001111011100000001111101011110001110010010010100110011011100100011222211212221212111121121112121222112221121122111211122112222222111122121111111111111111111111", "positions_angstrom": [[8.435, 3.456, 14.478], [10.017, 3.363, 11.376], [9.562, 9.841, 6.43], [0.907, 6.283, 10.93], [8.583, 8.67, 5.822], [9.305, 6.502, 12.65], [7.603, 4.778, 13.935], [3.155, 3.699, 7.985], [9.185, 4.072, 5.725], [2.484, 6.651, 10.768], [3.584, 0.075, 10.014], [10.318, 0.859, 11.106], [8.128, 8.229, 9.483], [2.905, 9.26, 7.718], [2.781, 8.018, 9.987], [5.7, 3.517, 9.833], [2.652, 9.472, 9.296], [1.441, 1.63, 7.421], [7.373, 2.01, 5.905], [2.531, 6.176, 7.435], [7.741, 3.559, 6.356], [5.068, 5.57, 7.715], [2.299, 7.861, 5.494], [6.284, 1.317, 8.176], [0.683, 2.26, 11.081], [1.339, 2.76, 9.694], [9.041, 9.553, 9.573], [4.928, 4.211, 12.366], [8.374, 2.502, 13.12], [8.574, 0.166, 7.447], [6.068, 7.54, 11.501], [7.752, 3.458, 8.012], [3.634, 8.313, 12.852], [6.864, 2.582, 9.094], [5.924, 4.546, 11.109], [8.439, 3.034, 11.561], [7.122, 0.737, 6.92], [2.515, 6.272, 5.817], [0.587, 4.054, 7.44], [0.442, 6.389, 16.349], [7.516, 4.376, 11.431], [3.249, 5.516, 9.864], [2.121, 0.061, 5.517], [1.067, 1.28, 5.852], [10.046, 7.077, 11.304], [4.037, 5.784, 5.34], [10.129, 0.573, 5.517], [1.114, 9.901, 9.504], [3.575, 5.255, 8.269], [0.416, 9.106, 6.942], [5.742, 6.129, 10.768], [7.108, 8.424, 6.521], [9.108, 9.429, 17.68], [5.492, 5.781, 6.154], [1.964, 9.177, 6.392], [7.017, 8.446, 10.615], [2.99, 6.89, 12.324], [1.657, 3.068, 8.157], [7.347, 8.009, 8.08], [7.99, 6.316, 13.586], [9.058, 6.981, 9.997], [6.373, 9.893, 6.361], [2.67, 9.611, 12.747], [4.052, 0.426, 15.816], [10.341, 9.879, 10.466], [0.985, 2.749, 5.143], [1.237, 5.369, 5.269], [7.827, 2.106, 10.345], [6.233, 7.219, 5.888], [6.572, 4.59, 5.828], [0.334, 4.105, 5.84], [9.763, 4.292, 15.033], [6.834, 9.634, 15.507], [2.374, 8.15, 22.037], [0.611, 3.217, 23.852], [4.123, 7.037, 22.324], [5.868, 5.63, 21.838], [3.781, 9.402, 18.748], [2.522, 4.625, 17.549], [7.627, 0.41, 23.789], [5.802, 4.242, 20.003], [4.119, 3.221, 23.85], [0.617, 0.408, 23.795], [4.117, 1.786, 22.325], [9.478, 1.788, 18.169], [0.623, 7.034, 22.33], [9.399, 5.442, 19.713], [7.615, 3.22, 23.848], [7.617, 6.875, 20.277], [7.286, 4.742, 16.834], [3.831, 4.186, 20.027], [5.298, 5.791, 14.931], [9.365, 4.37, 23.425], [1.087, 2.714, 16.285], [5.941, 7.609, 19.497], [2.361, 0.374, 21.84], [2.419, 0.198, 19.698], [4.875, 3.226, 15.173], [7.805, 2.985, 17.79], [2.365, 4.369, 23.425], [0.328, 7.956, 18.153], [5.867, 2.901, 22.03], [8.963, 5.756, 16.467], [4.115, 5.661, 23.791], [0.613, 1.783, 22.323], [4.129, 8.469, 23.852], [5.811, 7.72, 15.42], [0.464, 6.864, 20.099], [5.868, 4.371, 23.419], [7.622, 8.47, 23.85], [5.873, 8.153, 22.028], [3.433, 0.724, 11.887], [9.673, 4.263, 17.799], [9.366, 5.63, 21.844], [2.446, 5.556, 19.682], [5.687, 5.748, 18.732], [9.376, 9.622, 23.421], [9.376, 8.151, 22.036], [2.193, 7.136, 18.365], [9.147, 6.792, 18.192], [0.714, 1.552, 20.179], [0.628, 8.466, 23.857], [4.11, 7.035, 20.274], [1.393, 4.641, 15.845], [0.701, 2.792, 18.403], [7.618, 1.786, 22.319], [5.876, 9.619, 23.42], [7.87, 4.113, 19.672], [4.333, 8.312, 14.289], [5.87, 0.377, 21.838], [7.614, 5.662, 23.797], [7.623, 7.037, 22.324], [4.12, 0.41, 23.793], [2.364, 2.898, 22.04], [9.371, 0.376, 21.834], [2.359, 5.625, 21.842], [5.814, 3.116, 18.315], [1.714, 9.078, 16.784], [6.77, 9.502, 19.708], [4.987, 1.125, 12.896], [0.617, 5.658, 23.802], [2.374, 9.619, 23.425], [4.296, 7.288, 16.741], [9.365, 2.904, 22.032], [2.198, 1.359, 18.135], [5.76, 1.168, 14.908], [2.758, 4.76, 14.425], [4.85, 8.534, 11.787], [7.408, 9.63, 17.211], [10.402, 8.658, 11.561], [4.464, 4.497, 14.04], [3.163, 8.336, 17.507], [9.334, 0.199, 19.606], [0.773, 9.501, 19.39], [1.93, 2.04, 12.094], [7.799, 2.491, 15.631], [6.031, 0.596, 19.719], [7.43, 1.594, 20.19], [6.76, 0.711, 17.821], [0.759, 4.338, 19.766], [6.735, 7.161, 12.957], [2.107, 0.704, 16.075], [4.368, 1.167, 20.079], [6.542, 8.089, 17.49], [4.898, 4.704, 16.973], [8.014, 7.018, 15.078]]}, "structure_after_r2SCAN": {"cell_angstrom": [10.5, 10.5, 29.0], "elements": "Si O Si O O O O O O Si O O Si O O O Si O O O Si O O O Si O O O O O Si O Si Si Si Si Si Si O O O O O Si Si O O O Si O O Si O Si Si O O Si O Si O O O O Si O O O O O Si O O O O Hf O O O O Hf O O Hf O Hf Hf O O O O O Hf O Hf O Hf O Hf Hf Hf O Hf O Hf O Hf O Hf O O Hf O O Hf O Hf O O O O O O Hf Hf Hf Hf O O O O Hf O O O O O O O O O Hf O O O Ho O O Ge O Ge Ge Ho O O O Ge O O O O Ho O O Ho O", "tags": "1101011001111011100000001111101011110001110010010010100110011011100100011222211212221212111121121112121222112221121122111211122112222222111122121111111111111111111111", "positions_angstrom": [[8.481, 3.18, 14.36], [10.058, 3.306, 11.376], [9.562, 9.841, 6.43], [0.908, 6.208, 10.844], [8.583, 8.67, 5.822], [9.327, 6.375, 12.55], [7.714, 4.565, 13.851], [3.155, 3.699, 7.985], [9.185, 4.072, 5.725], [2.479, 6.602, 10.744], [3.644, -0.01, 10.008], [10.351, 0.803, 11.132], [8.141, 8.207, 9.477], [2.905, 9.26, 7.718], [2.776, 7.969, 9.967], [5.714, 3.465, 9.772], [2.668, 9.429, 9.298], [1.441, 1.63, 7.421], [7.373, 2.01, 5.905], [2.531, 6.176, 7.435], [7.741, 3.559, 6.356], [5.068, 5.57, 7.715], [2.299, 7.861, 5.494], [6.284, 1.317, 8.176], [0.728, 2.202, 11.083], [1.35, 2.728, 9.688], [9.062, 9.524, 9.566], [4.966, 4.088, 12.242], [8.364, 2.29, 12.977], [8.574, 0.166, 7.447], [6.105, 7.437, 11.482], [7.752, 3.458, 8.012], [3.647, 8.198, 12.857], [6.886, 2.555, 9.066], [5.976, 4.476, 11.033], [8.48, 2.941, 11.482], [7.122, 0.737, 6.92], [2.515, 6.272, 5.817], [0.587, 4.054, 7.44], [0.513, 6.031, 16.196], [7.567, 4.297, 11.353], [3.279, 5.484, 9.862], [2.121, 0.061, 5.517], [1.067, 1.28, 5.852], [10.055, 7.0, 11.23], [4.037, 5.784, 5.34], [10.129, 0.573, 5.517], [1.143, 9.887, 9.518], [3.575, 5.255, 8.269], [0.416, 9.106, 6.942], [5.804, 6.057, 10.69], [7.108, 8.424, 6.521], [9.173, 9.083, 17.524], [5.492, 5.781, 6.154], [1.964, 9.177, 6.392], [7.063, 8.39, 10.649], [2.953, 6.818, 12.298], [1.657, 3.068, 8.157], [7.347, 8.009, 8.08], [8.043, 6.116, 13.501], [9.07, 6.938, 9.923], [6.373, 9.893, 6.361], [2.726, 9.532, 12.766], [4.087, 0.23, 15.629], [10.363, 9.832, 10.467], [0.985, 2.749, 5.143], [1.237, 5.369, 5.269], [7.88, 2.036, 10.259], [6.233, 7.219, 5.888], [6.572, 4.59, 5.828], [0.334, 4.105, 5.84], [9.85, 3.939, 14.888], [6.895, 9.351, 15.358], [2.453, 7.725, 21.839], [0.69, 2.792, 23.654], [4.202, 6.611, 22.126], [5.947, 5.205, 21.64], [3.843, 9.028, 18.563], [2.626, 4.27, 17.375], [7.706, -0.015, 23.591], [5.875, 3.842, 19.832], [4.198, 2.796, 23.653], [0.696, -0.017, 23.597], [4.195, 1.36, 22.128], [9.54, 1.412, 17.983], [0.702, 6.609, 22.133], [9.466, 5.057, 19.525], [7.694, 2.794, 23.65], [7.695, 6.473, 20.086], [7.36, 4.393, 16.664], [3.91, 3.785, 19.834], [5.393, 5.518, 14.796], [9.444, 3.944, 23.227], [1.172, 2.354, 16.11], [6.015, 7.22, 19.319], [2.44, -0.052, 21.642], [2.496, -0.186, 19.5], [5.031, 2.964, 15.017], [7.877, 2.627, 17.627], [2.444, 3.943, 23.228], [0.394, 7.573, 17.98], [5.946, 2.476, 21.832], [9.029, 5.41, 16.306], [4.194, 5.235, 23.594], [0.692, 1.358, 22.125], [4.208, 8.044, 23.654], [5.874, 7.427, 15.308], [0.527, 6.469, 19.907], [5.947, 3.945, 23.222], [7.701, 8.044, 23.652], [5.952, 7.728, 21.831], [3.49, 0.635, 11.873], [9.743, 3.898, 17.627], [9.445, 5.204, 21.647], [2.528, 5.148, 19.48], [5.797, 5.362, 18.576], [9.455, 9.196, 23.223], [9.455, 7.726, 21.839], [2.252, 6.759, 18.195], [9.205, 6.43, 18.02], [0.779, 1.154, 19.982], [0.706, 8.041, 23.66], [4.182, 6.631, 20.076], [1.472, 4.29, 15.699], [0.761, 2.404, 18.213], [7.697, 1.36, 22.121], [5.954, 9.193, 23.223], [7.946, 3.714, 19.498], [4.334, 8.101, 14.287], [5.949, -0.048, 21.64], [7.693, 5.237, 23.6], [7.702, 6.611, 22.127], [4.198, -0.015, 23.596], [2.443, 2.472, 21.842], [9.45, -0.049, 21.636], [2.438, 5.2, 21.644], [5.885, 2.752, 18.124], [1.803, 8.707, 16.584], [6.847, 9.116, 19.5], [5.098, 0.972, 12.793], [0.696, 5.233, 23.604], [2.453, 9.194, 23.228], [4.388, 6.892, 16.637], [9.444, 2.478, 21.834], [2.229, 0.944, 17.929], [5.84, 0.894, 14.803], [2.841, 4.449, 14.29], [4.872, 8.398, 11.792], [7.48, 9.29, 17.055], [10.418, 8.576, 11.524], [4.546, 4.236, 13.929], [3.222, 7.947, 17.34], [9.444, -0.165, 19.421], [0.852, 9.122, 19.199], [1.991, 1.971, 12.068], [7.862, 2.162, 15.475], [6.113, 0.21, 19.508], [7.518, 1.188, 19.996], [6.792, 0.361, 17.644], [0.838, 3.946, 19.572], [6.762, 6.974, 12.922], [2.13, 0.327, 15.876], [4.452, 0.783, 19.883], [6.616, 7.746, 17.316], [4.99, 4.37, 16.829], [8.1, 6.775, 14.997]]}, "notes_on_the_results": {"known_limit": "Where our DFT code holds a lanthanide's 4f shell in the core, it uses pslibrary's PAW files with an added f projector. That projector was set by agreement with VASP, so a repeat in VASP isn't wholly independent. "}, "run_times": ["melt and quench of 2 cells with the learned potential PET-MAD, 64 runs (166 atoms): 2,345 to 5,804 s each on 4 vCPUs (AMD EPYC, Intel Xeon).", "r²SCAN relaxation in our DFT code, 127 runs (166 atoms): 104 to 1,293 s each on 16 vCPUs (AMD EPYC, Intel Xeon).", "HSE06 single point in our DFT code, 4 runs (166 atoms): 643 to 992 s each on 16 vCPUs (AMD EPYC)."]}